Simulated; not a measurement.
{"formula": "ZnAl3", "space_group": "Pm-3m", "property": "plasma frequency and Fermi velocity", "method": {"name": "r²SCAN", "program": "The DFT code and BoltzTraP2 26.3.1", "known_error": "In our tests on 28 metals, its plasma frequencies missed the measured ones by 13% in the median and were mostly too high, most of all in the magnets Fe and FeSn, at 1.7 and 2.6 times the measured."}, "notes": ["BoltzTraP2 interpolated the bands from 140 irreducible k-points. The sums over the Fermi surface are at 300 K, without spin–orbit coupling. The plasma frequency is Drude's, unscreened. All electrons are taken to have one mean free path λ, which isn't calculated. Correlations that make electrons heavier are left out."], "caution": "The crystal's structure or ground state is in some doubt; see the notes after the results.", "structure": {"cell": {"a": 3.973}, "sites": [["Zn", "1a", 0, 0, 0], ["Al", "3c", 0, 0.5, 0.5]], "relaxed_in": "r²SCAN", "starting_structure": "a calculated one from the Materials Project"}, "values": {"plasma_frequency_eV": 12.17, "rms_fermi_velocity_1e5_m_per_s": 16.0, "resistivity_times_mean_free_path_1e-16_ohm_m2": 5.53}, "ground_state": {"method": "r²SCAN", "program": "dft", "energy_above_hull_meV_per_atom": 41, "magnetic_order": "none"}, "notes_on_the_results": {"notes": ["On their own k-mesh, these sums have 0.35 states per eV and atom at the Fermi level.", "The remaining notes are on the crystal's structure and ground state.", "Another structure of this formula, one from Alexandria in space group R-3m, lies 21 meV per atom below the crystal."]}, "run_times": {"this_property": ["r²SCAN single point with band energies, 3 runs (4 atoms, 686 k-points): from 3 s (bands at 140 k-points) to 8 s (bands at 320 k-points) on 4 vCPUs (Intel Xeon), summing to 15 s.", "BoltzTraP2, band interpolation and Boltzmann transport, 2 runs (4 atoms): 7 s (4 bands, 60 irreducible k-points) and 8 s (6 bands, 140 irreducible k-points) on 4 vCPUs (AMD EPYC).", "Together these used 2.0 vCPU-minutes."]}}